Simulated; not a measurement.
{"film": "amorphous In–Zn oxide (In:Zn = 1:5)", "defect": "one added H", "method": "Plane-wave PAW DFT in VASP 6.6.1, with the potentials In_d, Ga_d_GW, Zn, O and H, at 450 eV, in a periodic amorphous cell of about 72 metal atoms, made self-consistent at the one k-point (¼, ¼, ¼). Each run begins with a rough one in PBEsol, which in a charged cell gives a BRMIX warning, as it starts from neutral atoms. Every run is a single point at a structure that r²SCAN relaxed in our DFT code, in a cell that a learned potential had quenched. A defect's structure is a minimum from a search about one site. It needn't be the lowest there, nor its charge the stable one. The cell has one defect for about 100 O, and a uniform background cancels any charge. Its O are matched to the perfect film's by the least movement, which also names any vacant site, and a distance from the defect is from the nearest of that site and its H. r²SCAN and LAK are meta-GGAs, and HSE06 is a screened hybrid. A quadrupole coupling, as NMR sees it, is C_Q = eQV_zz/h, where V_zz is the largest principal value in size of the electric field gradient at the nucleus, with the atoms at rest and no spin. η is that tensor's asymmetry, from 0 to 1, and near 1 the sign of C_Q means little. Q is 2.85783 for ²H, −25.58 for ¹⁷O, 772 for ¹¹⁵In, 107 for ⁷¹Ga and 122 for ⁶⁷Zn, in mb (Pyykkö, Mol. Phys. 116, 1328, 2018), the last good to 8%. The cores are frozen, so their polarisation is left out. The atoms described are any H, any hydroxyl's O, the nearest metal to any H on metal and, where electrons are trapped, the nearby metal or pair of metals whose spheres gain most s electrons in r²SCAN. Beside an H, those must also match the metals that hold the electrons in our DFT code. If that leaves no O or no metal, the most changed one is added, which is that within 4 Å whose 1s level the defect moves most, up or down. In, Ga and Zn count as bonded to O within 2.65, 2.35 and 2.5 Å, and to H within 2.45, 2.2 and 2.25, and H to O within 1.3.", "film's_making": "The film is modelled by 6 cubic, periodic and stoichiometric cells of 150 atoms, with no surface and no hydrogen of their own. A learned potential cooled each from a melt, at 30 K/ps from 1,900 to 700 K, at no pressure. Most compositions were cooled more slowly, but those like this one then tend to crystallise. 2 more of this film's cells were dropped for beginning to crystallise. r²SCAN relaxed the cells to zero pressure, though a cube keeps a shear stress of about 1 GPa, and aged them: it put a vacancy (neutral, and +2) or a proton at each O, or a hydride beside each metal atom, relaxed, undid that and relaxed again, and kept any form that was over 0.04 eV lower with no O–O or metal–metal bond. A wider search can still find lower ones. A sputtered or ALD film isn't made so, and its structure may differ.", "known_errors": "Against PySCF's r²SCAN with all electrons in 11 small molecules, the gradients at In, Ga and Zn were on average 10 to 12% too small with the usual potentials, and 2 to 4% with semicore ones, which free the next s and p shells. With either they were about 4% too small at O, and 3% too large at H. In four cells of amorphous InGaZnO₄, semicore potentials raised In's by 10%, Ga's by 9% and Zn's by 4%. No value here is corrected for that. In five defects' cells with the usual potentials, a cutoff of 600 eV or four k-points moved an element's in r²SCAN by under 1% on average. No larger cell was tried, and no second code has repeated a film.", "lab_check": "Against seven measured couplings of Zn, Ga and O in crystalline oxides and hydroxides, r²SCAN's median miss was 20%, which misses our bar of 15%, LAK's 20% and HSE06's 18%. r²SCAN's were 20 to 26% too small at three Ga, 43% at the one Zn, and up to 17% too large at three O. With semicore potentials, which we tried afterwards, its median miss was 18%. We found none at In or H, or in a film.", "series": "Quadrupole couplings: added H atoms in amorphous In–Zn oxide (In:Zn = 1:5)", "cell": {"name": "cell 3, site 78", "atoms_with_no_defect": "In12 Zn60 O78", "side_Å": 12.24, "film's_density_g/cm³": 5.92}, "charge": "−1", "hydrogen_is": "a hydroxyl", "atoms_within_4_Å_of_the_defect_or_described_below,_by_their_numbers_in_this_cell,_xyz_in_Å": "H 150: 0.00 0.00 0.00; O 132: -0.75 -0.47 -0.39; O 78: 0.45 1.87 0.18; Zn 27: -0.81 1.35 -1.50; O 77: 0.14 -0.70 2.08; Zn 29: 1.56 -1.40 1.00; Zn 35: -1.63 -1.19 1.23; Zn 54: -0.25 1.31 2.02; Zn 18: 0.02 -1.78 -1.70; In 7: 2.52 0.79 -0.09; O 87: -0.14 0.02 -2.82; O 82: 0.91 -2.89 -0.19; O 142: -3.32 -0.55 0.28; O 138: -2.27 1.31 2.20; Zn 37: -2.94 -1.17 -1.47; O 92: -2.82 1.67 -1.27; O 131: -1.81 -2.70 -1.80; Zn 12: -3.44 1.44 0.57; Zn 62: 0.40 3.79 0.36; O 122: -1.87 -3.07 1.41; Zn 44: 1.47 0.66 -3.65", "about_this_form": ["A wider search in r²SCAN has since found a lower form at this site and charge.", "Its H is bonded as at charge +1, and metals nearby trap the two further electrons. Except in Ga-rich films with no In, such forms nearly always lie over their site's form at +1 in HSE06, even with the Fermi level at the conduction edge.", "The film doesn't go back once this defect is undone, so its changes include a lasting rearrangement."], "nuclei": [{"nucleus": "²H of atom 150", "is": "a hydroxyl's H", "neighbours_(and_how_many_O_each_metal_has)": "nearest O at 0.968 and 1.93 Å; its O has Zn at 1.98 Å (4 O), Zn at 2.01 Å (5 O), Zn at 2.14 Å (5 O)", "C_Q_MHz": {"r²SCAN": 0.28, "LAK": 0.279, "HSE06": 0.282}, "η": {"r²SCAN": 0.02, "LAK": 0.03, "HSE06": 0.02}}, {"nucleus": "¹⁷O of atom 132", "is": "a hydroxyl's O", "neighbours_(and_how_many_O_each_metal_has)": "Zn at 1.98 Å (4 O), Zn at 2.01 Å (5 O), Zn at 2.14 Å (5 O); H at 0.968 Å", "from_the_defect_Å": 0.97, "in_the_perfect_film": "Zn at 1.93 Å (4 O), Zn at 2.02 Å (4 O), In at 2.02 Å (5 O)", "moved_from_there_Å": 2.9, "in_the_perfect_film_in_r²SCAN": {"C_Q_MHz": 4.26, "η": 0.38}, "C_Q_MHz": {"r²SCAN": -6.11, "LAK": -6.48, "HSE06": -6.15}, "η": {"r²SCAN": 0.05, "LAK": 0.04, "HSE06": 0.05}}, {"nucleus": "¹¹⁵In of atom 7", "is": "a metal with a share of the trapped electrons", "neighbours": "O at 2.13, 2.17 and 2.35 Å; nearest metal Zn at 2.64 Å", "from_the_defect_Å": 2.64, "in_the_perfect_film": "O at 2.02, 2.11, 2.17, 2.24 and 2.25 Å; nearest metal Zn at 3.02 Å", "moved_from_there_Å": 0.7, "s_electrons_gained_in_r²SCAN": 0.24, "in_the_perfect_film_in_r²SCAN": {"C_Q_MHz": -183, "η": 0.35}, "C_Q_MHz": {"r²SCAN": -408, "LAK": -416, "HSE06": -432}, "η": {"r²SCAN": 0.22, "LAK": 0.21, "HSE06": 0.18}}], "other_atoms_within_4_Å": {"columns": "the atom (and its neighbours), its distance from the defect in Å, C_Q in MHz in the perfect film in r²SCAN, the same here in r²SCAN, LAK and HSE06, and η here in r²SCAN", "rows": ["O 78 (InZn3) 1.93 1.33 1.39 1.33 1.42 0.40", "Zn 27 (5 O, was 4 O) 2.17 14.7 14.9 15.2 15.0 0.27", "O 77 (Zn4) 2.20 -2.62 -2.74 -2.65 -2.83 0.50", "Zn 29 (3 O, was 4 O) 2.32 21.9 -19.0 -18.9 -19.6 0.40", "Zn 35 (4 O, was 3 O) 2.37 53.2 29.7 30.4 30.1 0.29", "Zn 54 (4 O) 2.42 10.6 -9.1 9.3 9.3 0.99", "Zn 18 (5 O, was 4 O) 2.47 21.8 18.1 18.4 18.0 0.75", "O 87 (Zn4) 2.82 -0.88 -2.95 -2.89 -2.98 0.16", "O 82 (Zn4) 3.04 2.57 1.89 1.80 1.94 0.61", "O 142 (Zn4) 3.38 2.78 -2.44 -2.40 -2.45 0.63", "O 138 (Zn4) 3.42 2.40 2.21 2.15 2.26 0.86", "Zn 37 (3 O, was 4 O) 3.49 42.1 47.9 48.9 48.6 0.34", "O 92 (Zn4) 3.52 2.87 2.23 2.12 2.28 0.43", "O 131 (Zn4) 3.71 1.75 1.85 1.78 1.93 0.55", "Zn 12 (4 O, was 5 O) 3.77 -21.4 -13.4 -13.6 -13.8 0.41", "Zn 62 (4 O) 3.82 23.3 23.0 23.5 23.5 0.22", "O 122 (Zn4) 3.87 1.44 1.40 1.31 1.46 0.86", "Zn 44 (4 O) 3.99 30.4 29.1 29.7 29.5 0.74"]}, "run_times": ["r²SCAN ground state, with core levels and field gradients, in VASP, 2 runs (150 to 151 atoms): 383 to 404 s each on 16 vCPUs (AMD EPYC).", "LAK ground state, with core levels and field gradients, in VASP (151 atoms): 408 s on 16 vCPUs (Intel Xeon).", "HSE06 ground state, with core levels and field gradients, in VASP (151 atoms): 2,354 s on 16 vCPUs (AMD EPYC)."]}